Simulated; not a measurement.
{"formula": "UOCl4", "space_group": "I4/m", "property": "spin–orbit splittings at the band edges", "method": {"name": "r²SCAN with spin–orbit coupling", "program": "dft", "known_error": "In our tests on 11 semiconductors with no atom heavier than tellurium, r²SCAN's split-off energies were typically 5% under the measured ones (in Carrier and Wei, arXiv:cond-mat/0403409), while its gaps are usually too narrow, and its spin splittings have had only one test against measurement (Sakano et al., arXiv:1205.3005)."}, "notes": ["The bands, and so the gap, were made self-consistent with spin–orbit coupling, with no atom moved.", "The crystal has an inversion, which with time reversal keeps every level twofold, so no band's spins are split.", "Coordinates of k are in the reciprocal axes of the conventional cell.", "The remaining notes are on the crystal's structure and ground state.", "Where empty 5f levels set the gap, that in r²SCAN+rVV10 can be far narrower than a hybrid functional's, and we haven't tested it against measurement.", "With spin–orbit coupling a gap in r²SCAN+rVV10 is usually too narrow, so it needn't be nearer the real one than the gap without."], "values": {"r²SCAN_gap_without_the_coupling_eV": 1.59, "r²SCAN_gap_with_the_coupling_eV": 1.32, "valence_top_at": "Γ", "conduction_bottom_at": "zone-boundary point k = (0.5, 0.5, 0.5)", "valence_spin_splitting_meV": 0, "valence_spin_splitting_coefficient_α_eV_Å": 0, "conduction_spin_splitting_meV": 0, "conduction_spin_splitting_coefficient_α_eV_Å": 0}, "structure": {"cell": {"a": 8.792, "c": 4.08}, "sites": [["U", "2a", 0, 0, 0], ["O", "2b", 0, 0, 0.5], ["Cl", "8h", 0.0736, 0.2713, 0]], "relaxed_in": "r²SCAN+rVV10", "starting_structure": "a calculated one, made by putting other elements into a structure from the Materials Project or the Crystallography Open Database and relaxing it with the learned potential PET-OMat"}, "ground_state": {"method": "r²SCAN+rVV10", "program": "dft", "energy_above_hull_meV_per_atom": 25, "magnetic_order": "none"}, "notes_on_the_results": {"notes": ["Without the coupling, neither edge is a threefold level that lies clear of the other bands, so no split-off energy is given."]}, "run_times": {"this_property": ["r²SCAN single point, 2 runs (6 atoms): 5 s (81 k-points) and 9 s (320 k-points) on 4 vCPUs.", "r²SCAN single point with band energies, 2 runs (6 atoms, 81 k-points): 8 s (bands at 46 k-points) and 17 s (bands at 61 k-points) on 4 vCPUs (Intel Xeon).", "r²SCAN+SOC single point with band energies (6 atoms, 81 k-points, with a search for the band edges over many further k-points): 5 s on 16 vCPUs (AMD EPYC).", "Together these used 3.9 vCPU-minutes."]}}